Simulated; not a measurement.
{"formula": "SrNi2Cu", "space_group": "R3m", "property": "magnetocrystalline anisotropy and orbital moments", "method": {"name": "r²SCAN with spin–orbit coupling, in the projected form, by second variation, summed by tetrahedra", "program": "dft", "known_error": "On 20 ferromagnetic metals in our tests, given their measured structures and orders, it had the measured easy direction for 16 and the anisotropy constant within a factor of two for 10, but another order can reverse its sign. r²SCAN has no unique form for spins that can tilt. On 60 random magnets with small cells, in the DFT code but with smearing, older PAW data and coarser k-meshes, the spin–orbit part in its multicollinear form, which we trust less, differed from the projected form's by a median of 21%, and had the other sign for 6. In the projected form, second variation came within 10% of self-consistent runs for 56 of the 58 of those that had both."}, "notes": ["The anisotropy is for 0 K, and includes the dipolar energy. We haven't tested the orbital moments against measurements.", "An element's sites are numbered as they come in the structure."], "caution": "The crystal's structure or ground state is in some doubt; see the notes after the results.", "values": {"anisotropy_constant_MJ_per_m3": 0.42, "anisotropy_energy_meV_per_magnetic_atom": 0.097, "easy_axis": "c", "direction_is_clear_of_the_k_point_error": true, "spin_magnetisation_T": 0.1, "orbital_moments_μB": {"spins along c": {"Ni1": 0.045, "Ni2": 0.048}, "spins along a": {"Ni1": 0.021, "Ni2": 0.022}}}, "structure": {"cell": {"a": 4.073, "c": 15.43}, "sites": [["Sr", "3a", 0, 0, 0], ["Ni", "3a", 0, 0, 0.1866], ["Ni", "3a", 0, 0, 0.5074], ["Cu", "3a", 0, 0, 0.8124]], "relaxed_in": "r²SCAN", "starting_structure": "a calculated one from the Alexandria database"}, "ground_state": {"method": "r²SCAN", "program": "dft", "energy_above_hull_meV_per_atom": 15, "magnetic_order": "ferromagnetic", "kind_of_order_is_decided_in_this_method": false}, "notes_on_the_results": {"notes": ["Spin–orbit coupling is added to the collinear state by second variation. In r²SCAN the spin moments within atomic spheres are Ni1 0.37, Ni2 0.40 μB.", "The easy axis is c. Spins at right angles to it, along a, cost 0.097 meV per magnetic atom more, so K = 0.42 MJ/m³, to within about 0.05 from the k-points and how they are summed.", "In meV per magnetic atom, the energy along a less that along c is made of +0.100 from spin–orbit coupling in second variation with smearing, −0.002 from removing the smearing and −0.001 from the dipolar fields between the atoms (without a sample's shape). Half the change in each element's spin–orbit energy is Sr −0.001, Ni +0.101, Cu −0.001. That splits what two elements cause together equally between them, and would add up to the first part if second order were exact.", "Orbital moments are means over a site's atoms, projected on orthogonalised (Löwdin) atomic orbitals, in second variation, and positive where parallel to the atom's spin.", "The anisotropy field 2|K|/M would be 11.1 T and the hardness 7.62, but no field, magnetic hardness or energy product is given as a value where μ₀M is under 0.2 T.", "The dipolar part is summed over the spin density of the run without spin–orbit coupling. It leaves out each atom's field on itself, taking an atom to be all the points that lie nearest to it. With touching spheres as the atoms, it would be −0.002 meV per magnetic atom, in place of −0.001.", "In its projected form, r²SCAN sees the spin density only along the direction that is being tested, so a tilt of the spins away from that direction has no exchange field.", "The finest k-mesh has 5,400 points. The directions' energies are summed on it by tetrahedra, which have no smearing but converge more slowly with the k-mesh. The density, the spin and orbital moments and the elements' shares have a Gaussian smearing of 0.1 eV. The PAW data and the cutoff, of 528 eV, are the defaults of the DFT code.", "The remaining notes are on the crystal's structure and ground state.", "The magnetic order is undecided, since the lowest states are too close to rank with confidence. DFT often gives a metal weak moments that the real one lacks, so this one's may not be real."]}, "run_times": {"this_property": ["r²SCAN single point (4 atoms, 675 k-points, spin-polarised): 21 s on 4 vCPUs (Intel Xeon).", "NumPy and SciPy, dipolar sum over the spin density: 2 s on 4 vCPUs (Intel Xeon).", "r²SCAN single point with force-theorem magnetic anisotropy, continued from the converged state (4 atoms, 675 k-points, 5,400-point k-mesh for the non-self-consistent bands, spin-polarised): 2.9 min on 4 vCPUs (Intel Xeon).", "Together these used 13 vCPU-minutes."]}}